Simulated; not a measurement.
{"formula": "Fe3P", "space_group": "I-4", "property": "relaxed structure and ground state", "method": {"name": "AM05", "program": "VASP 6.6.1", "in_general": "The crystal is relaxed with density functional theory in VASP, a plane-wave PAW code, using AM05, a GGA functional, with spin. DFT starts from a learned potential's guess (PET-MAD or PET-OMat) where that lies near the starting structure, and from the starting structure too where the guess goes far. A few collinear magnetic orders are tried wherever a moment survives, and the relaxation keeps the starting symmetry unless such an order lowers it. All this is at 0 K, for perfectly ordered crystals, without zero-point energy, spin–orbit coupling, a Hubbard U or long-range dispersion forces. VASP gives the energies, forces and stresses, and our own optimiser moves the atoms and the cell, with the stress corrected for the finite cutoff."}, "values": {"volume_Å3_per_atom": 10.61, "density_g_per_cm3": 7.77, "formation_energy_eV_per_atom": -0.43, "band_gap_eV": 0.0, "magnetic_order": "ferromagnetic", "net_spin_moment_μB_per_formula_unit": 5.15, "largest_atomic_spin_moment_μB": 2.04}, "structure": {"cell": {"a": 8.875, "c": 4.311}, "sites": [["Fe", "8g", 0.0304, 0.1385, 0.2376], ["Fe", "8g", 0.0783, 0.6061, 0.0166], ["Fe", "8g", 0.1719, 0.7205, 0.494], ["P", "8g", 0.0438, 0.209, 0.742]], "relaxed_in": "AM05", "starting_structure": "a calculated one from the Materials Project", "before_relaxation": {"space_group": "I-4", "cell": {"a": 9.099, "c": 4.389}, "sites": [["Fe", "8g", 0.0269, 0.1384, 0.2481], ["Fe", "8g", 0.0817, 0.6032, 0.0112], ["Fe", "8g", 0.1709, 0.717, 0.4893], ["P", "8g", 0.0425, 0.2062, 0.7467]]}}, "notes_on_the_results": {"notes": ["Relaxed Fe₃P: space group I-4, 16 atoms in the primitive cell, 10.61 Å³ per atom, 7.77 g/cm³", "Neighbours: Fe1 has 4 P (1 at 2.23, 2 at 2.27 and 1 at 2.29 Å) and 10 Fe at 2.45 to 2.88 Å. Fe2 has 2 P at 2.26 and 2.30 Å and 12 Fe at 2.34 to 2.83 Å. Fe3 has 3 P (1 at 2.21, 1 at 2.28 and 1 at 2.35 Å) and 10 Fe at 2.44 to 2.77 Å. P has 9 Fe at 2.21 to 2.35 Å.", "Formation energy: −0.430 eV per atom, from hcp Fe (space group P6_3/mmc, antiferromagnetic in AM05, unlike the real metal; AM05 puts this form 46 meV per atom lower than bcc Fe) and black P (space group Cmce; measured enthalpies usually start from red P or else from white P, which lies higher).", "Magnetism: ferromagnetic, with a net moment of 5.15 μB per formula unit (μ₀M = 1.415 T). The moments within atomic spheres, whose radii are about 0.4 of each atom's shortest bond and so grow with it, are Fe1 1.36, Fe2 2.04, Fe3 1.80, P −0.07 μB.", "This is the lowest state found from 24 collinear starts. On the structure relaxed from parallel spins, rougher runs with fewer k-points give the states these energies in meV per Fe, by the share of pairs that are opposed: parallel, 0; none of Fe2–Fe3 at 2.44 Å, none of Fe1–Fe3 at 2.45 Å, all at 2.51 Å and none at 2.58 Å, +41; all of Fe2–Fe3 at 2.44 Å, none of Fe1–Fe3 at 2.45 Å, none at 2.51 Å and none at 2.58 Å, +68. With each relaxed and with the full k-points, the best other state lies 35 meV per Fe higher. The list leaves out further states, from +78 up.", "Band gap (AM05): none, so it is a metal. The density of states at the Fermi level, averaged over about 0.1 eV, is 0.83 per eV per atom. Its spin polarisation is 21%, in favour of the minority spin."]}, "run_times": {"this_calculation": ["VASP, AM05 single point, 28 runs: from 77 s (16 atoms, 160 k-points, light settings) to 3.0 h (32 atoms, 80 k-points, spin-polarised, light settings) on 32 vCPUs, summing to 16 h.", "The learned potential PET-OMat, finite-difference Hessian to precondition DFT's relaxation, 4 runs: from 14 s to 16 s (both of those: 32 atoms) on 4 vCPUs (AMD EPYC), summing to 60 s.", "VASP, AM05 relaxation, 4 runs (spin-polarised): from 10 min (16 atoms, 160 k-points, 5 steps) to 7.6 h (32 atoms, 72 k-points, 11 steps) on 32 vCPUs, summing to 9.7 h.", "VASP, AM05 single point with band energies (16 atoms, 320 k-points, bands at 101 k-points, spin-polarised): 18 min on 32 vCPUs (Intel Xeon).", "Together these used 821 vCPU-hours."]}}